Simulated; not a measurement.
{"formula": "TiPt", "space_group": "Pmma", "property": "relaxed structure and formation energy", "method": {"name": "r²SCAN", "program": "dft", "known_error": "On alloys and other crystals with few anions or none in our tests, it missed measured formation enthalpies by 0.05 eV per atom and volumes by 1.5% on average."}, "notes": ["A learned potential took the relaxation's first steps, and DFT finished it. No distortion of lower symmetry was looked for, except any that an order of spins or orbitals brings, so the crystal may be unstable against one.", "The values with spin–orbit coupling rest on a further run, with no atom moved and the spins started along c. All the others leave it out.", "The hull is built from a list of measured and predicted phases of these elements, in the same method. Most of those were relaxed by a learned potential and then loosely by DFT, which in a few left the potential's cell as it was.", "In our tests the cohesive energies of 22 transition metals missed by 0.4 eV per atom on average, and a compound carries its elements' errors in proportion.", "The states at the Fermi level are averaged over about 0.1 eV.", "The formation energy is relative to ω-Ti (lower in r²SCAN than its usual form) and fcc Pt.", "A real form can lie above another if it is made at high pressure or temperature. DFT can also misrank two forms, as r²SCAN puts rutile above anatase, and hcp Co above bcc."], "caution": "Some of these results are doubtful; see the notes after them.", "values": {"formation_energy_eV_per_atom": -0.998, "energy_above_hull_meV_per_atom": 7, "cohesive_energy_eV_per_atom": 6.18, "band_gap_eV": 0.0, "states_at_fermi_level_per_eV_per_atom": 0.75, "unenhanced_sommerfeld_coefficient_mJ_per_K2_per_mol_of_atoms": 1.78, "density_g_per_cm3": 13.04, "volume_Å3_per_atom": 15.46, "magnetic_order": "antiferromagnetic", "kind_of_order_is_decided_in_this_method": false, "net_moment_μB_per_formula_unit": 0.0, "formation_energy_with_spin_orbit_eV_per_atom": -0.994, "band_gap_with_spin_orbit_eV": 0.0, "states_at_fermi_level_with_spin_orbit_per_eV_per_atom": 0.71, "dimensions_of_bonding": 3, "is_polar": false, "nearest_neighbours_Å": {"Ti–Pt": 2.74}, "neighbours": {"Ti": "8 Pt (6 at 2.74 and 2 at 2.85 Å) and 4 Ti (2 at 2.77 and 2 at 3.00 Å) [anticuboctahedron]", "Pt": "8 Ti (6 at 2.74 and 2 at 2.85 Å) and 4 Pt (2 at 2.77 and 2 at 2.93 Å) [anticuboctahedron]"}, "lowest_mixture_of_other_formulas": [{"formula": "Ti5Pt3", "space_group": "P-4m2", "share_of_atoms": 0.5, "formation_energy_eV_per_atom": -0.866, "structure_is_by_analogy": true}, {"formula": "Ti3Pt5", "space_group": "Ibam", "share_of_atoms": 0.5, "formation_energy_eV_per_atom": -1.021, "structure_is_from": "the Materials Project"}], "energy_above_that_mixture_meV_per_atom": -55}, "measured": ["The measured hardness is 3.14 GPa, a Vickers hardness, under 4.9 N, by indentation, on a hot-forged polycrystal (Takahashi et al., Transactions of the Materials Research Society of Japan, 2003).", "Measured on TiPt (Pm-3m): volume 16.26 Å³/atom (diffraction)."], "structure": {"cell": {"a": 4.594, "b": 2.774, "c": 4.854}, "sites": [["Ti", "2e", 0.25, 0, 0.1992], ["Pt", "2f", 0.25, 0.5, 0.687]], "relaxed_in": "r²SCAN", "before_relaxation": {"source": "a calculated one from the Materials Project", "space_group": "Pmma", "cell": {"a": 4.6, "b": 2.768, "c": 4.85}, "sites": [["Ti", "2e", 0.25, 0, 0.1988], ["Pt", "2f", 0.25, 0.5, 0.6878]]}}, "notes_on_the_results": {"notes": ["The crystal lies 7 meV per atom above another structure of this formula, one built by analogy in space group P2_1/m. That structure has a formation energy of −1.005 eV per atom and 15.5 Å³ per atom, and is listed with 4 atoms in its primitive cell. On its own mesh of k-points, that structure's gap is zero in r²SCAN (a full calculation may find another magnetic order).", "The relaxed crystal is itself among the listed phases, one from the Materials Project, and the Materials Project or the COD lists a sample in its space group.", "The magnetic order is undecided, since the lowest states are too close to rank with confidence. DFT often gives a metal weak moments that the real one lacks, so this one's may not be real."]}, "run_times": {"relaxation_and_ground_state": ["r²SCAN single point, 11 runs: from 3 s (4 atoms, 672 k-points, light settings) to 32 s (4 atoms, 672 k-points, spin-polarised, light settings) on 4 vCPUs, summing to 3.4 min.", "r²SCAN single point (8 atoms, 1,700 k-points, spin-polarised): 46 s on 16 vCPUs (AMD EPYC).", "r²SCAN relaxation, 7 runs: from 45 s (4 atoms, 600 k-points, spin-polarised, 6 steps) to 4.4 min (4 atoms, 3,400 k-points, spin-polarised, 9 steps) on 16 vCPUs, summing to 11 min.", "r²SCAN single point with band energies (8 atoms, 1,700 k-points, bands at 327 k-points, spin-polarised): 57 s on 16 vCPUs (AMD EPYC).", "r²SCAN single point with density of states (8 atoms, 192 k-points, 1,536-point k-mesh for the density of states, spin-polarised): 18 s on 16 vCPUs (AMD EPYC).", "r²SCAN+SOC single point with density of states (8 atoms, 192 k-points, 1,536-point k-mesh for the density of states): 2.9 min on 16 vCPUs (AMD EPYC).", "Together these used 4.3 vCPU-hours."]}}